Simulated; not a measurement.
{"formula": "BaIn2Sn", "space_group": "P2_1/m", "property": "plasma frequency and Fermi velocity", "method": {"name": "r²SCAN", "program": "The DFT code and BoltzTraP2 26.3.1", "known_error": "In our tests on 28 metals, its plasma frequencies missed the measured ones by 13% in the median and were mostly too high, most of all in the magnets Fe and FeSn, at 1.7 and 2.6 times the measured."}, "notes": ["BoltzTraP2 interpolated the bands from 1650 irreducible k-points. The sums over the Fermi surface are at 300 K, without spin–orbit coupling. The plasma frequency is Drude's, unscreened. All electrons are taken to have one mean free path λ, which isn't calculated. Correlations that make electrons heavier are left out."], "values": {"plasma_frequency_eV": 2.81, "rms_fermi_velocity_1e5_m_per_s": 5.11, "resistivity_times_mean_free_path_1e-16_ohm_m2": 35.9, "lowest_plasma_frequency_eV": 1.64, "highest_plasma_frequency_eV": 3.27, "resistivity_times_mean_free_path_along_best_axis_1e-16_ohm_m2": 27.3, "resistivity_times_mean_free_path_along_worst_axis_1e-16_ohm_m2": 77.4}, "structure": {"cell": {"a": 5.368, "b": 4.927, "c": 10.312, "beta": 103.97}, "sites": [["Ba", "2e", 0.1018, 0.25, 0.215], ["In", "2e", 0.5469, 0.25, 0.9422], ["In", "2e", 0.7476, 0.25, 0.5103], ["Sn", "2e", 0.3207, 0.25, 0.6578]], "relaxed_in": "r²SCAN", "starting_structure": "a calculated one from the Alexandria database"}, "ground_state": {"method": "r²SCAN", "program": "dft", "energy_above_hull_meV_per_atom": 55, "magnetic_order": "none"}, "notes_on_the_results": {"notes": ["The plasma frequency is 3.27 eV along b, 3.22 at 5° from a and 1.64 at 5° from the normal to the ab plane, with a root mean square of 2.81. On their own k-mesh, these sums have 0.38 states per eV and atom at the Fermi level.", "The resistivity times λ is 27.3 × 10⁻¹⁶ Ω m² along b, 29.3 at 6° from a and 77.4 at 6° from the normal to the ab plane, with a harmonic mean of 35.9."]}, "run_times": {"this_property": ["r²SCAN single point with band energies, 7 runs (8 atoms, 168 k-points): from 14 s (bands at 320 k-points) to 42 s (bands at 1,650 k-points) on 16 vCPUs, summing to 2.5 min.", "BoltzTraP2, band interpolation and Boltzmann transport, 4 runs (8 atoms): from 3 s (4 bands, 84 irreducible k-points) to 10 s (5 bands, 1,650 irreducible k-points) on 4 vCPUs (AMD EPYC), summing to 19 s.", "Together these used 40 vCPU-minutes."]}}